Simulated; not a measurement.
{"formula": "TaCrAl", "space_group": "Imma", "property": "plasma frequency and Fermi velocity", "method": {"name": "r²SCAN", "program": "The DFT code and BoltzTraP2 26.3.1", "known_error": "In our tests on 28 metals, its plasma frequencies missed the measured ones by 13% in the median and were mostly too high, most of all in the magnets Fe and FeSn, at 1.7 and 2.6 times the measured."}, "notes": ["BoltzTraP2 interpolated the bands from 1330 irreducible k-points. The sums over the Fermi surface are at 300 K, without spin–orbit coupling. The plasma frequency is Drude's, unscreened. All electrons are taken to have one mean free path λ, which isn't calculated. Correlations that make electrons heavier are left out.", "These are the figures of the magnetic order that is given, and can change much with that order.", "The remaining notes are on the crystal's structure and ground state.", "r²SCAN puts the magnetic metals Cr, Fe and Co too low in energy beside many of their compounds, so one that has been made can seem unstable, most of all where that element is among its competing phases.", "r²SCAN can give a metal moments that are too large, or that the real one lacks, and can choose the wrong order."], "values": {"plasma_frequency_eV": 2.19, "rms_fermi_velocity_1e5_m_per_s": 2.19, "resistivity_times_mean_free_path_1e-16_ohm_m2": 23.9, "lowest_plasma_frequency_eV": 1.83, "highest_plasma_frequency_eV": 2.69, "resistivity_times_mean_free_path_along_best_axis_1e-16_ohm_m2": 16.3, "resistivity_times_mean_free_path_along_worst_axis_1e-16_ohm_m2": 32.5}, "structure": {"cell": {"a": 4.925, "b": 5.121, "c": 7.165}, "sites": [["Ta", "4e", 0, 0.25, 0.6316], ["Cr", "4c", 0.25, 0.25, 0.25], ["Al", "4a", 0, 0, 0]], "relaxed_in": "r²SCAN", "starting_structure": "a calculated one from the Alexandria database"}, "ground_state": {"method": "r²SCAN", "program": "dft", "energy_above_hull_meV_per_atom": 57, "magnetic_order": "antiferromagnetic"}, "notes_on_the_results": {"notes": ["The plasma frequency is 2.69 eV along b, 1.93 along c and 1.83 along a, with a root mean square of 2.19. On their own k-mesh, these sums have 0.57 states per eV and atom at the Fermi level.", "The resistivity times λ is 16.3 × 10⁻¹⁶ Ω m² along b, 30.0 along c and 32.5 along a, with a harmonic mean of 23.9."]}, "run_times": {"this_property": ["r²SCAN single point with band energies, 8 runs (12 atoms, 490 k-points, spin-polarised): from 24 s (bands at 84 k-points) to 50 s (bands at 665 k-points) on 16 vCPUs, summing to 4.4 min.", "BoltzTraP2, band interpolation and Boltzmann transport, 4 runs (12 atoms, 14 bands): from 4 s (84 irreducible k-points) to 11 s (1,330 irreducible k-points) on 4 vCPUs (Intel Xeon), summing to 24 s.", "Together these used 72 vCPU-minutes."]}}